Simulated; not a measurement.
{"formula": "CsCdP3O9", "space_group": "Pnma", "property": "point defect", "of": {"defect": "O vacancy", "site": ["O", "4c", 0.3553, 0.25, 0.5681]}, "method": {"name": "HSE06 supercell at one k-point, with the atoms held where r²SCAN left them after a search in PBEsol, and corrected for its size", "program": "VASP 6.6.1, with our DFT code for the band gap and the permittivities, and pydefect 0.10.1 for the correction", "known_error": "Seven anion vacancies' levels were 0.5 eV from measured ones on average."}, "notes": ["Only the nearest neighbours are listed, so longer bonds may be left out.", "The remaining notes are on the crystal's structure and ground state.", "The gap in r²SCAN is typically 20 to 30% too narrow, by our tests."], "caution": "Some of these results are doubtful; see the notes after them.", "values": {"host_band_gap_eV": 6.42, "stable_charges": [2, 0], "further_charges_may_be_stable": true, "transition_levels": [{"charges": "+2/0", "above_valence_band_eV": 2.25, "below_conduction_band_eV": 4.17}]}, "structure": {"cell": {"a": 9.622, "b": 7.533, "c": 12.69}, "sites": [["Cs", "4c", 0.1141, 0.25, 0.0838], ["Cd", "4c", 0.4857, 0.25, 0.7212], ["P", "4c", 0.2042, 0.25, 0.5412], ["P", "8d", 0.2479, 0.0517, 0.3506], ["O", "4c", 0.0966, 0.25, 0.6237], ["O", "4c", 0.293, 0.25, 0.3159], ["O", "4c", 0.3553, 0.25, 0.5681], ["O", "8d", 0.121, 0.049, 0.8679], ["O", "8d", 0.1431, 0.5143, 0.2744], ["O", "8d", 0.1735, 0.0852, 0.4624]], "relaxed_in": "r²SCAN", "starting_structure": "a measured one from the Crystallography Open Database"}, "ground_state": {"method": "r²SCAN", "program": "our DFT code", "energy_above_hull_meV_per_atom": 0, "magnetic_order": "none"}, "notes_on_the_results": {"notes": ["Charges from +2 to 0 were calculated, in a supercell of 112 atoms whose images lie 12.2 Å apart. There, at one mean-value k-point, away from Γ, VASP relaxed about 14 defect structures with PBEsol, and then, with r²SCAN, the best at each charge that the defect held. A relaxation stops, often at its first step in the second functional, once it is predicted to gain under 4 meV more in the first or 8 meV in the second, and that gain is counted. One that runs out of steps may have up to 50 meV left. The size correction (after Kumagai and Oba) uses a static permittivity of 5.2 to 6.8 by axis. Of three sites it is on the one that is lowest at a charge of +2, by 0.28 and 0.98 eV in PBEsol. Its other charges were started only there, and on another site its levels may differ. Of the six sites that O has, only three were calculated.", "VASP then ran HSE06 on four of the defect's structures and on the perfect cell, with the atoms held. Those are the states that were stable in r²SCAN or might become so, and the hybrid hasn't tested any other charge. The valence-band top is the perfect cell's highest level, moved by r²SCAN's step from its k-point to the true top, and the gap of 6.4 eV is HSE06's by our DFT code.", "As the Fermi level rises through the gap, the defect's charge goes from +2 to 0. (+2/0) lies 2.25 eV above the valence-band top and 4.17 eV below the conduction-band bottom. It takes more than one electron at once (negative U), and there the charge +1 lies 0.19 eV higher. No negative state was found to be stable in the gap.", "Counting from the valence-band top, the study from r²SCAN's energies, in the same gap, has (+2/0) at 2.09 eV.", "At a charge of +2, one O atom nearby moves 2.3 Å, to lie between two empty sites, and then has 1 P at 1.46 Å, while 2 other O atoms move 1.2 to 1.9 Å. At a charge of 0, its nearest P (at first 1.49 Å away) moves about 0.25 Å inwards.", "Where this defect's charge is +2, an atom has left its site, or a carrier lies some way off, so the defect has no clear centre. The size correction's point charge is then put at whichever of several places, among the defect's parts, makes the correction largest. One point charge describes so extended a defect only roughly, so that energy and its levels are less sure.", "At a charge of +2, +1 and 0 at least one starting structure didn't settle, or rearranged the whole cell, and is left out. No run was made at a negative charge, since the search stops where PBEsol shows no level of the defect's own for more electrons, so such a state isn't ruled out.", "HSE06 often makes so wide a gap too narrow, by a few tenths of an eV or, in the widest, by over 2 eV, so levels may lie further from one edge or both than is given, and one just inside the true gap may be missed.", "At +2 the search also started with the cation that has lost its O bonded to another anion nearby. The sites were compared without such starts, which only the reported one had. Where that left a charge with several likely forms, r²SCAN relaxed each, and chose among them. At +1 the hybrid was also run on a form or spin that lay a little higher, and took the lower by its own energies. A lower form that none of the starts leads to isn't ruled out."]}, "run_times": {"this_property": ["Our DFT code, r²SCAN single point (56 atoms, 12 k-points): 29 s on 4 vCPUs (AMD EPYC).", "Our DFT code, HSE06 single point with band energies (56 atoms, 8 k-points, bands at 1 k-point): 3.2 min on 32 vCPUs (AMD EPYC).", "Our DFT code, r²SCAN single point with band energies (56 atoms, 24 k-points, bands at 4 k-points): 18 s on 16 vCPUs (AMD EPYC).", "Our DFT code, r²SCAN DFPT Γ-point phonons, permittivity and Born charges with their ground state (56 atoms, 12 k-points, further k-points of its own for the field's response): 4.2 min on 16 vCPUs (AMD EPYC).", "pydefect, finite-size charge corrections, 19 runs: 2 to 5 s each on 4 vCPUs, summing to 66 s.", "Its runs, timed or not, include those on the perfect crystal, and the semilocal search for the defect's structures."]}}